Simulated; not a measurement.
{"formula": "Ca3As2", "space_group": "P-3m1", "property": "electric field gradients and quadrupole couplings", "method": {"name": "r²SCAN+rVV10", "program": "dft", "known_error": "In our tests on 74 crystals, 83 quadrupole couplings of various elements lay typically 10% from the measured ones, and within 25% four times in five, though small ones can be far off."}, "notes": ["The gradients are for atoms at rest. Vzz is the tensor's principal value of largest size. A coupling is the size of eQVzz/h, for the isotope's tabulated quadrupole moment Q (Stone, IAEA, INDC(NDS)-0833, 2021). A site's number counts its element's sites in the structure's order.", "The remaining notes are on the crystal's structure and ground state.", "The gap in r²SCAN+rVV10 is typically 20 to 30% too narrow, by our tests."], "caution": "The crystal's structure or ground state is in some doubt; see the notes after the results.", "values": {"sites": {"Ca1": {"Vzz_1e21_V_per_m2": 0.63, "asymmetry": 0.0, "isotope": "43Ca", "quadrupole_coupling_size_MHz": 0.621, "highest_NQR_line_MHz": 0.133}, "Ca2": {"Vzz_1e21_V_per_m2": 1.44, "asymmetry": 0.0, "isotope": "43Ca", "quadrupole_coupling_size_MHz": 1.42, "highest_NQR_line_MHz": 0.303}, "As": {"Vzz_1e21_V_per_m2": 1.67, "asymmetry": 0.0, "Vzz_axis": "along c (towards a neighbouring Ca)", "isotope": "75As", "quadrupole_coupling_size_MHz": 12.5, "highest_NQR_line_MHz": 6.27}}}, "structure": {"cell": {"a": 4.787, "c": 7.043}, "sites": [["Ca", "1a", 0, 0, 0], ["Ca", "2d", "1/3", "2/3", 0.3379], ["As", "2d", "1/3", "2/3", 0.7732]], "relaxed_in": "r²SCAN+rVV10", "starting_structure": "a calculated one from the Alexandria database"}, "ground_state": {"method": "r²SCAN+rVV10", "program": "dft", "energy_above_hull_meV_per_atom": 22, "magnetic_order": "none"}, "notes_on_the_results": {"notes": ["By Löwdin's projections, As's p orbital along the axis of Vzz holds 1.44 electrons, and the two across it 1.45 each on average. These counts move charge from anions to cations, so they compare only between sites with like neighbours, and to about 0.03 electron. In our tests an imbalance of under 0.2 electron followed the gradient poorly.", "The remaining notes are on the crystal's structure and ground state.", "The crystal lies 22 meV per atom above another structure of this formula, one from our own calculations in space group Pnma."]}, "run_times": {"this_property": ["r²SCAN+rVV10 single point with electric field gradients (5 atoms, 288 k-points): 6 s on 4 vCPUs (AMD EPYC).", "r²SCAN+rVV10 single point (5 atoms, 288 k-points): 10 s on 4 vCPUs (AMD EPYC).", "Together these used 64 vCPU-seconds."]}}